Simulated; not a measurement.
{"formula": "Y4Mg3Ag", "space_group": "P4/mmm", "property": "optical response and colour of a metal", "method": {"name": "r²SCAN", "program": "dft", "known_error": "In our tests on 21 metals, its reflectance near 633 nm missed the measured one by 4 percentage points in the median, but by 19 to 28 in copper, TiN and AuAl₂, and in an earlier test by 38 in VN."}, "notes": ["The spectrum is that of independent particles, without local fields or spin–orbit coupling. The free electrons' damping isn't calculated, but taken as 0.1 eV. The transitions between bands are smeared by 0.1 eV, and their lifetimes, which would smooth peaks and dips, are left out.", "A reflectance is a flat surface's at normal incidence, and the colour is that of its mirror reflection in daylight. They and ε are means over polarisations. The film is free-standing and has that mean ε, and the sunlight is AM1.5G. The sphere is far smaller than the wavelength, and a value for a range is a mean over photon energy.", "These are the figures of the magnetic order that is given, and can change much with that order. The plasma energy and colour can be far off if the moments are false.", "The lowest plasmon is taken as the first energy at which ε₁ rises through zero with an ε₂ under 2, or under 5 if that zero is sharp. The strongest peak of energy loss can lie far higher. Over 8 eV ε₁ often grazes zero, so the plasmon can be many eV wide, and another zero could have counted. Its energy hasn't been tested against measurement."], "caution": "The crystal's structure or ground state is in some doubt; see the notes after the results.", "structure": {"cell": {"a": 3.73, "c": 15.334}, "sites": [["Y", "2g", 0, 0, 0.1292], ["Y", "2g", 0, 0, 0.386], ["Mg", "1c", 0.5, 0.5, 0], ["Mg", "2h", 0.5, 0.5, 0.255], ["Ag", "1d", 0.5, 0.5, 0.5]], "relaxed_in": "r²SCAN", "starting_structure": "a calculated one from the Alexandria database"}, "values": {"unscreened_plasma_energy_of_free_electrons_eV": 3.35, "polarisation_of_plasmon_and_onset": "none, as they are those of the mean ε", "lowest_plasmon_eV": 11.21, "interband_onset_eV": null, "reflectance_percent": {"450 nm": 49, "550 nm": 52, "633 nm": 54, "650 nm": 54}, "permittivity_at_633_nm": {"ε1": -3.1, "ε2": 16}, "interband_ε2": {"0.5 eV": 50, "0.75 eV": 28, "1 eV": 22, "1.25 eV": 18, "1.5 eV": 18, "2 eV": 15, "3 eV": 9.9, "5 eV": 5.3}, "plasmonic_quality_−ε1/ε2_at_633_nm": 0.19, "colour_CIELAB": {"L*": 77, "a*": 1, "b*": 3, "C*": 3}, "sunlight_absorbed_by_an_opaque_piece_percent": 44, "daylight_through_a_10_nm_film_percent": 32, "width_of_hyperbolic_range_eV": 0.0, "absorption_of_a_small_sphere_in_water_um2_per_um3": {"400 to 700 nm": 22, "700 to 1350 nm": 7.5}, "mean_interband_ε2_from_800_to_2500_nm": 25}, "ground_state": {"method": "r²SCAN", "program": "dft", "energy_above_hull_meV_per_atom": 6, "magnetic_order": "ferromagnetic", "kind_of_order_is_decided_in_this_method": false}, "notes_on_the_results": {"notes": ["The free electrons' plasma energy is 3.35 eV (3.4 across c and 3.3 along c). The mean ε₁ first rises through zero at 4.63 eV, but with an ε₂ of 4.0 that is too damped to count as a plasmon. With such a loss a zero counts only if its width is under a fifth of its energy, and this one's width is 1.55 eV. The lowest zero that is sharp, or has little loss, is the plasmon at 11.21 eV.", "Up to 8 eV, the mean ε₂ of the transitions between bands has a local peak of 5.8 at 6.2 eV. It is already over 1 at 0.3 eV, the lowest energy that is looked at, so no onset is given. A clear window, in which it stays under 1 just above the plasmon, is looked for only where the plasmon lies under 5 eV.", "At 633 nm, depending on the polarisation, it reflects 53% across c and 56% along c, a contrast of 2 points by the unrounded values.", "Between 0.5 and 5 eV, a small sphere of it in water absorbs with its most prominent peak at 4.39 eV, where its cross-section for each volume is 91 μm² per μm³ and ε is −1.9 + 4.0i for the polarisation that absorbs most. The sphere's plasmon needs ε₁ near −3.5 and a small ε₂.", "From 4.96 eV to 5.24 eV, ε₁ is negative for one polarisation and positive for another, and that is the widest of several such stretches. But to count as hyperbolic it has to be larger in size than ε₂ in both, and no such range is 0.05 eV wide. Within that stretch it comes nearest at 5.08 eV, where ε is 0.42 + 5.1i across c and −0.50 + 6.1i along c.", "The remaining notes are on the crystal's structure and ground state.", "The magnetic order is undecided, since a rougher run with opposed spins, which are slight within the atomic spheres, ended near or below parallel spins and wasn't followed up. DFT often gives a metal weak moments that the real one lacks, so this one's may not be real."]}, "run_times": {"this_property": ["r²SCAN single point with independent-particle optics (8 atoms, 392 k-points, 128 bands, k·p interpolation between the k-points, spin-polarised): 3.4 min on 4 vCPUs (AMD EPYC)."]}}